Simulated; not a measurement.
{"step": "SiI3* → SiI2* + I*", "face": "NiSi(010)", "about": "Part of a network of reactions for the thermal atomic layer deposition of NiSi on itself. The slab was cut from the crystal at rev-vdW-DF2's lattice (a = 5.156, b = 3.364, c = 5.600 Å), and is 6.7 Å thick, with its lowest 40% of atoms held and Ni and Si outermost. In rev-vdW-DF2 its surface energy is 16% above that of the lowest face that was tried, (111), at chemical potentials midway between those of the film's equilibria with its two neighbouring solids. In rev-vdW-DF2's tests of this slab with Cl, CO and an adatom, a finer k-mesh than the energies' moved an energy of adsorption by up to 0.01 eV (0.9%), a wider cell (where the site was the same) by 0.05 eV (3.9%), and more held layers by 0.03 eV (2.3%), where the percentages are of those energies' mean size. Large adsorbates in the wide cell also shift the top atoms sideways, by up to 0.5 Å, which those tests don't cover. ", "method": "Plane-wave PAW DFT in our DFT code. rev-vdW-DF2 made the structures and vibrations, from starts that learned potentials proposed, and r²SCAN+rVV10, optB88-vdW and RPBE are single points on those structures. optB88-vdW is close kin to rev-vdW-DF2, so their agreement shows little, and RPBE has no dispersion, so it binds large fragments too weakly. A star marks what is adsorbed. Each fragment is alone in its cell on a clean face, where a film that grows is crowded and rough. Energies are electronic, with no zero-point energy unless they say so. The slab is Ni40Si40, with its lowest 32 atoms held, in a cell of 1.16 nm² by 22.5 Å, with a dipole correction. Its k-mesh is 2×2 shifted for structures and 3×3 shifted for energies, which are extrapolated from a Gaussian smearing of 0.2 eV. Each energy had a search for lower electronic states. rev-vdW-DF2's also tested for a magnet, and the other methods have spin only where it found one. Wavenumbers are with the slab held still, so by the reduced mass the stretch of a bond to one of its atoms is too low, by up to about half where that atom is much the lighter. Reactants and products are each at their lowest found, and apart, from runs that aren't among those timed here. Atoms count as bonded within 1.22 times the sum of their covalent radii plus 0.1 Å, and hollows of different stacking aren't told apart.", "search": "The learned potential PET-MAD began 18 scans and 40 guesses with the bonds half made, and refined the lowest, which it also tried at 24 other places. Another learned potential climbed from 32 copies of the lowest tops. DFT tried 3 of the lowest paths, and a lower one may exist. Moves between sites and conformers are taken to be faster than the step. One calculator jumped between all these structures, which is the likely cause of any warning on its trajectory's energy.", "known_errors": ["Against 15 barriers of small molecules on Ru, Rh, Ir and NiAl, derived from measurements (three are those of functionals that match molecular beams, one of them RPBE), the mean absolute error was 0.41 eV (46% of the mean size) in rev-vdW-DF2, 0.50 (55%) in r²SCAN+rVV10, 0.35 (39%) in optB88-vdW and 0.16 (18%) in RPBE. On average rev-vdW-DF2 put the 7 from the gas 0.56 eV (77%) too low, the 5 splittings on the surface 0.29 eV (31%) too low and the 3 recombinations 0.28 eV (22%) too high. In rev-vdW-DF2, 29 differences between them of over 0.2 eV (0.87 on average) were 58% off, and 86% had the right sign. So rev-vdW-DF2 missed our pass mark (0.2 eV and 25%, with differences under 50% off and 85% right in sign). RPBE met it. Trends between faces are barely tested. No measured case had a halogen, a precursor or a large ligand, or was on Mo or a silicide.", "A random 162 steps were searched again on PET-MAD alone, about three times as hard and from another seed. In rev-vdW-DF2 its top was over 0.1 eV lower (about 14% of a typical barrier) in 24, and that much higher in 11. Only 10 of the lower ones were converged saddles that lead to the products, and those were at most 0.5 eV lower.", "As a test of the program alone, VASP made r²SCAN+rVV10 single points on the same structures for 1099 steps of smaller fragments without spin. Its barriers differed from our DFT code's by a mean 0.004 eV (0.6% of their mean size), and by at most 0.03."], "outcome": "The top is a saddle that was converged on DFT's forces, with a negative curvature along its mode. DFT relaxations from its two sides gave the structures before and after it. Those could stop at 0.05 eV/Å, so either may be a shelf and no true minimum.", "top_above_the_reactants_eV": {"rev-vdW-DF2": 0.16, "r²SCAN+rVV10": 0.11, "optB88-vdW": 0.14, "RPBE": 0.13, "range": "0.05 eV, 37% of their mean size (0.05 eV without RPBE)"}, "rates": {"about": "By transition-state theory, at kT/h over the highest in free energy of the top and the two sides, with no tunnelling, diffusion or count of equivalent paths. Where two fragments meet, a constant is per site, and is to be multiplied by both coverages. The adsorbate's atoms vibrate harmonically on a rigid slab, with imaginary modes and those under 50 cm⁻¹ raised to that, which understates the entropy of what is loosely bound.", "°C": [200, 300, 400], "forward": {"rev-vdW-DF2_zero_point_change_to_the_top_eV": 0.0, "rev-vdW-DF2_prefactor_over_the_top_at_300_°C_per_s": "1.2e+12", "log10_rate_constant_per_s": {"rev-vdW-DF2": [10.4, 10.7, 10.9], "r²SCAN+rVV10": [10.9, 11.1, 11.3], "optB88-vdW": [10.6, 10.9, 11.1], "RPBE": [10.8, 11.0, 11.2], "range": [0.5, 0.4, 0.4], "range_without_RPBE": [0.5, 0.4, 0.4]}}, "backward": {"rev-vdW-DF2_zero_point_change_to_the_top_eV": -0.02, "rev-vdW-DF2_prefactor_over_the_top_at_300_°C_per_s": "1.9e+12", "log10_rate_constant_per_s": {"rev-vdW-DF2": [3.3, 4.9, 6.0], "r²SCAN+rVV10": [1.2, 3.2, 4.6], "optB88-vdW": [3.9, 5.3, 6.4], "RPBE": [1.0, 3.0, 4.4], "range": [2.9, 2.3, 2.0], "range_without_RPBE": [2.7, 2.1, 1.8]}}}, "in_rev-vdW-DF2": {"apart": {"SiI3*": "I to 1 Ni (×2); Si to 1 Si; I to 1 Ni and 2 Si", "I*": "I to 1 Ni and 2 Si", "SiI2*": "I to 1 Ni (×2); Si to 2 Si"}, "along_the_path": {"before": {"eV_against_the_top_on_the_structures_mesh": -0.15, "parting_I1–Si2_Å": 2.8, "bonded": "I to 1 Ni (×2); Si to 1 Si; I to 1 Ni and 2 Si"}, "top": {"eV_against_the_top_on_the_structures_mesh": 0.0, "parting_I1–Si2_Å": 3.39, "bonded": "I to 2 Si; Si to 1 Si; I to 1 Ni; I to 1 Ni and 1 Si"}, "after": {"eV_against_the_top_on_the_structures_mesh": -0.15, "parting_I1–Si2_Å": 4.83, "bonded": "I to 1 Ni and 2 Si; Si to 1 Si; I to 1 Ni; I to 1 Ni and 1 Si"}}, "at_the_top": {"bonds_to_the_slab_Å": {"I1–Si(s)": [2.71, 3.09], "Si2–Si(s)": [2.42], "I3–Ni(s)": [2.59], "I4–Si(s)": [2.82], "I4–Ni(s)": [2.86]}, "own_bonds_Å": {"Si2–I3": 2.66, "Si2–I4": 2.78}, "bader_charge_e": -0.51, "bader_charges_e": {"I1": -0.35, "Si2": 0.43, "I3": -0.3, "I4": -0.29}, "work_function_eV": {"clean": 5.01, "with_it": 4.8}, "d_band_centre_of_the_bonded_atoms_when_clean_eV": -1.77, "largest_move_of_a_slab_atom_Å": 0.24, "wavenumbers_cm-1": "21i 29 40 53 60 77 79 93 97 163 229 254", "structure_Å": "I1 0.00 0.00 2.29; Si2 -0.45 -3.36 2.47; I3 2.21 -3.37 2.50; I4 -0.44 -6.12 2.15; Si(s) 1.24 -0.67 -0.02; Si(s) -0.89 1.80 -0.06; Si(s) -0.84 -3.25 0.07; Ni(s) 2.82 -4.13 0.10; Si(s) 1.29 -5.84 -0.05; Ni(s) -2.23 -6.74 0.00"}}, "run_times": ["a search for a fragment's poses with the learned potential PET-MAD (84 atoms): 419 s on 16 vCPUs (AMD EPYC).", "a search for a step's saddles with the learned potential PET-MAD (84 atoms): 1,648 s on 16 vCPUs (Intel Xeon).", "rev-vdW-DF2 search for a saddle and its ends in our DFT code, with the learned potential PET-MAD choosing the steps (84 atoms): 881 s on 16 vCPUs (Intel Xeon).", "rev-vdW-DF2 relaxation of a slab in our DFT code (80 atoms): 40 s on 16 vCPUs (Intel Xeon).", "rev-vdW-DF2 single point on a slab in our DFT code, with a search for lower electronic states, 3 runs (80 to 84 atoms): 25 to 495 s each on 16 vCPUs (AMD EPYC, Intel Xeon).", "r²SCAN+rVV10 single point on a slab in our DFT code, with a search for lower electronic states, 2 runs (80 to 84 atoms): 175 to 243 s each on 16 vCPUs (AMD EPYC, Intel Xeon).", "optB88-vdW single point on a slab in our DFT code, with a search for lower electronic states, 2 runs (80 to 84 atoms): 39 to 48 s each on 16 vCPUs (AMD EPYC, Intel Xeon).", "RPBE single point on a slab in our DFT code, with a search for lower electronic states, 2 runs (80 to 84 atoms): 28 to 70 s each on 16 vCPUs (AMD EPYC).", "searches for saddles and their ends with a learned potential, and not DFT (84 atoms): 32 s on one shared H100.", "rev-vdW-DF2 force constants of an adsorbate by finite differences in our DFT code (84 atoms): 1,062 s on 16 vCPUs (Intel Xeon)."]}